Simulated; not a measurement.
{"series": "Capture at the levels of C_Al–Zn_Al in α-Al₂O₃", "what_changes": "the charge", "about": "These values are gathered from the members' own records, and the series may have further members that aren't given here. A pair of members is compared in the methods that have both. The methods disagree on it if two put it in opposite orders, each by more than any stated margin, and it's otherwise too close to tell if one is within that margin. Signs are counted likewise. A percentage is null where the mean size is within the margin. Agreement between methods doesn't show that they're right.", "quantities": [{"quantity": "the level above the valence band, in eV", "methods_and_checks": ["DFT, in supercells of 120 to 224 sites, with the screened hybrid HSE06, r²SCAN with 1/ε∞ of exact exchange (DD-r²SCAN), the middle-range hybrid HISS and plain r²SCAN. Each has its own band edges and its own curves, along the line between the two charges' minima. A small v is a vacancy. HSE06's levels passed their lab check, missing 55 measured ones, mostly in Si, Ge and GaN, by 0.13 eV on average (10% of the gap), while HISS's and r²SCAN's failed it. HSE06's differences within a host missed by 0.14 eV, nearly their own mean size, its only three in oxides were about 0.4 eV too shallow, and no gate oxide or silicon nitride was checked."], "members": [{"member": "(+2/+1)", "note": "Its own record has further notes. It's outside the gap in r²SCAN.", "HSE06": 0.57, "DD-r²SCAN": 1.64, "HISS": 1.08, "r²SCAN": -0.03}, {"member": "(0/-1)", "note": "Its own record has further notes. In C_Al–Zn_Al(-1), C has left its site.", "HSE06": 5.19, "DD-r²SCAN": 6.17, "HISS": 5.81, "r²SCAN": 4.27}, {"member": "(-1/-2)", "note": "Its own record has further notes. In C_Al–Zn_Al(-1), C has left its site. In C_Al–Zn_Al(-2), C has left its site.", "HSE06": 5.42, "DD-r²SCAN": 6.66, "HISS": 6.18, "r²SCAN": 4.64}], "agreement": {"margin": 0.03, "all methods": {"on_each_member's_sign": {"disagree": 0}, "on_each_pair's_order": {"agree": 3, "disagree": 0}}, "DD-r²SCAN against HSE06": {"on_each_member's_sign": {"agree": 3, "disagree": 0}, "on_each_pair's_order": {"agree": 3, "disagree": 0}, "mean_difference": 1.1, "mean_absolute_difference_as_percent_of_the_mean_size": 29.4, "mean_absolute_difference_in_changes_between_members_as_percent_of_their_mean_size": 5.4}, "HISS against HSE06": {"on_each_member's_sign": {"agree": 3, "disagree": 0}, "on_each_pair's_order": {"agree": 3, "disagree": 0}, "mean_difference": 0.63, "mean_absolute_difference_as_percent_of_the_mean_size": 16.9, "mean_absolute_difference_in_changes_between_members_as_percent_of_their_mean_size": 5.2}, "r²SCAN against HSE06": {"on_each_member's_sign": {"disagree": 0}, "on_each_pair's_order": {"agree": 3, "disagree": 0}, "mean_difference": -0.767, "mean_absolute_difference_as_percent_of_the_mean_size": 20.6, "mean_absolute_difference_in_changes_between_members_as_percent_of_their_mean_size": 6.6}}}, {"quantity": "the mean of the two charges' relaxation energies, in eV", "methods_and_checks": ["DFT, in supercells of 120 to 224 sites, with the screened hybrid HSE06, r²SCAN with 1/ε∞ of exact exchange (DD-r²SCAN), the middle-range hybrid HISS and plain r²SCAN. Each has its own band edges and its own curves, along the line between the two charges' minima. A small v is a vacancy. These missed their lab check: 20 in HSE06, mostly in GaN, were too large by 0.17 eV on average (53% of their mean), as an offset and not a factor, though changes within a host were good to 28%."], "members": [{"member": "(+2/+1)", "note": "Its own record has further notes. HSE06's, HISS's and r²SCAN's rest on an extended curve.", "HSE06": 1.4, "DD-r²SCAN": 1.66, "r²SCAN": 0.77}, {"member": "(0/-1)", "note": "Its own record has further notes. In C_Al–Zn_Al(-1), C has left its site.", "HSE06": 2.06, "DD-r²SCAN": 2.22, "HISS": 2.17, "r²SCAN": 2.01}, {"member": "(-1/-2)", "note": "Its own record has further notes. In C_Al–Zn_Al(-1), C has left its site. In C_Al–Zn_Al(-2), C has left its site.", "HSE06": 2.71, "DD-r²SCAN": 2.92, "HISS": 2.91, "r²SCAN": 2.68}]}, {"quantity": "the classical barrier to capturing an electron, in eV, where the level is in the gap and the curves give one under 2.5", "methods_and_checks": ["DFT, in supercells of 120 to 224 sites, with the screened hybrid HSE06, r²SCAN with 1/ε∞ of exact exchange (DD-r²SCAN), the middle-range hybrid HISS and plain r²SCAN. Each has its own band edges and its own curves, along the line between the two charges' minima. A small v is a vacancy. These missed their lab check: half of 16 in HSE06 were 0.12 to 2.3 eV where the measured activation energy is under 0.09, so a high one doesn't show that the real capture is slow."], "members": [{"member": "(+2/+1)", "note": "Its own record has further notes. HSE06's is over 2.5."}, {"member": "(0/-1)", "note": "Its own record has further notes. In C_Al–Zn_Al(-1), C has left its site."}, {"member": "(-1/-2)", "note": "Its own record has further notes. In C_Al–Zn_Al(-1), C has left its site. In C_Al–Zn_Al(-2), C has left its site.", "HSE06": 0.0, "DD-r²SCAN": 0.07, "HISS": 0.04, "r²SCAN": 0.0}]}, {"quantity": "the classical barrier to capturing a hole, in eV, where the level is in the gap and the curves give one under 2.5", "methods_and_checks": ["DFT, in supercells of 120 to 224 sites, with the screened hybrid HSE06, r²SCAN with 1/ε∞ of exact exchange (DD-r²SCAN), the middle-range hybrid HISS and plain r²SCAN. Each has its own band edges and its own curves, along the line between the two charges' minima. A small v is a vacancy. These missed their lab check: half of 16 in HSE06 were 0.12 to 2.3 eV where the measured activation energy is under 0.09, so a high one doesn't show that the real capture is slow."], "members": [{"member": "(+2/+1)", "note": "Its own record has further notes. HSE06's and HISS's rest on an extended curve.", "DD-r²SCAN": 0.0, "HISS": 0.05}, {"member": "(0/-1)", "note": "Its own record has further notes. In C_Al–Zn_Al(-1), C has left its site."}, {"member": "(-1/-2)", "note": "Its own record has further notes. In C_Al–Zn_Al(-1), C has left its site. In C_Al–Zn_Al(-2), C has left its site."}]}]}